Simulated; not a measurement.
{"material": "Cmcm ScGe(111) on P6₃/mmc Ti₃Al(20-21)", "family": "joints between two conductors", "design": {"substrate": "Ti3Al", "film": "ScGe", "fit": 1}, "method": "One abrupt interface between two stoichiometric slabs in vacuum, at 0 K, with the film strained to the substrate. Indices are on the axes of each space group's standard setting. Each crystal was relaxed beforehand in r²SCAN+rVV10 in VASP. The learned potential PET-MAD ranked its faces and endings, and with D3 chose the arrangement, and but for magnetic metals and some other magnets set the film's thinning and inner displacements and each slab's far face, which DFT holds as they are. r²SCAN+rVV10 in our DFT code (PAW, 480 eV, dipole correction) relaxed up to 6 Å on each side of the interface, and the same atoms of each slab alone, for up to three pairs of endings. The values are those of the pair with the highest work of separation less the cost of its two cuts, which is the potential's less what the bare slabs gain in DFT.", "check_against_measurements": {"summary": "The works were compared with published values for 30 pairs. The 6 pairs of solid elements, whose values rest on estimated surface energies, were 0.27 J/m² off (root mean square), but the 24 of a metal on a carbide, nitride or boride, mostly measured as liquid drops and then raised by 28% (the median by which the solid metals' calculated surface energies exceed their liquids' measured surface tensions), were 1.3 J/m² too high on average, and their differences hardly beat predicting none (1.15 against 1.26 J/m²). The work functions of 41 faces, nearly all of elements, were 0.31 eV off, and 0.11 eV too low on average. Works between other compounds, and the distance, are unchecked. About a fifth of the library was added after this comparison: most of its magnets, ordered alloys and semimetals, every crystal of over 24 atoms, and those with Pr, Nd or a noble gas.", "properties": {"work of separation": {"bar": "missed, with an error in a change of 1.18 J/m², against a bar of 0.45 and 1.44 for predicting no change", "least_change_taken_as_resolved": "1.45 J/m²"}, "contact potential": {"bar": "missed, with an error in a change of 0.41 eV, against a bar of 0.30 and 0.82 for predicting no change", "least_change_taken_as_resolved": "0.45 eV"}}}, "warnings": ["Nothing tests how far the two crystals would react in time, or whether this interface could be grown. Other faces, endings or oxygen contents can give very different values."], "substrate": {"formula": "Ti3Al", "space_group": "P6_3/mmc", "lattice_lengths_A": [5.74, 5.74, 4.624], "face": "(20-21)", "cells_in_the_ending": 1, "outer_planes_before_relaxing": "Ti₃Al, Ti₃Al at 0.4 Å, Ti₃Al at 2.2 Å, Ti₃Al at 2.6 Å", "on_the_relaxed_bare_face": "each element's outermost atom lies at a depth of 0.0 Å for Al and 0.0 Å for Ti", "bare_work_function_eV": 4.19}, "film": {"formula": "ScGe", "space_group": "Cmcm", "lattice_lengths_A": [4.009, 10.064, 3.758], "face": "(111)", "cells_in_the_ending": 1, "outer_planes_before_relaxing": "ScGe, ScGe at 0.8 Å, ScGe at 2.7 Å", "on_the_relaxed_bare_face": "each element's outermost atom lies at a depth of 0.0 Å for Ge and 0.3 Å for Sc", "note": "The lattice lengths are the unstrained crystal's, and the bare levels the strained film's.", "bare_work_function_eV": 4.1}, "fit": "2 cells of ScGe(111) on 1 of Ti₃Al(20-21), with [10-1] along [1-210], in 60.3 Å² and 88 atoms; the film is strained by +4.7% and +0.5% in the plane and −0.7% along its normal", "values": {"work_of_separation_J_per_m2": 3.15, "shortest_distance_across_A": 2.72, "contact_potential_eV": -0.09}, "standard_errors": {}, "definitions": {"work_of_separation_J_per_m2": "The energy to part the interface into two relaxed slabs, with the film still strained.", "shortest_distance_across_A": "The shortest distance between an atom of the substrate and one of the film.", "contact_potential_eV": "The film's work function less the substrate's, on the bare faces that join."}, "search": ["the learned potential PET-MAD, with D3's dispersion, relaxed 32 placings, and has a work of separation of 3.40 J/m² for this one", "Ti₃Al ends, before relaxing and in one cell of its face, in Ti₃Al, Ti₃Al at 0.4 Å, Ti₃Al at 2.2 Å, Ti₃Al at 2.6 Å", "ScGe ends, before relaxing and in one cell of its face, in ScGe, ScGe at 0.8 Å, ScGe at 2.7 Å"], "other_endings": [], "bonding": "shortest distance across 2.72 Å (Ge–Ti, the film's atom first); contacts within 1.17 times their covalent radii and 0.7 Å of both atoms' shortest: Ge–Ti 18.3 per nm² at 2.72–2.93 Å, Ge–Al 1.7 per nm² at 2.77 Å, Sc–Ti 16.6 per nm² at 2.99–3.30 Å, Sc–Al 6.6 per nm² at 3.00–3.19 Å", "structure": {"cell_A": [[5.74, 0.0, 0.0], [2.87, 10.499, 0.0], [0.0, 0.0, 38.4]], "symbols": "Ti Ti Al Ti Ti Al Ti Ti Ti Ti Al Ti Ti Al Ti Ti Ti Ti Al Ti Ti Al Ti Ti Ti Ti Al Ti Ti Al Ti Ti Ti Ti Al Ti Ti Al Ti Ti Ti Ti Al Ti Ti Al Ti Ti Ge Sc Sc Ge Ge Sc Sc Ge Ge Sc Sc Ge Ge Sc Sc Ge Ge Sc Sc Ge Ge Sc Sc Ge Ge Sc Sc Ge Ge Sc Sc Ge Ge Sc Sc Ge Ge Sc Sc Ge", "substrate_atoms": 48, "positions_from_the_learned_potential_A": [[4.31, 6.39, 7.04], [7.16, 6.39, 7.04], [2.87, 1.09, 7.03], [5.74, 1.16, 7.05], [2.87, 3.96, 7.32], [5.74, 4.01, 7.34], [7.2, 9.24, 7.4], [4.28, 9.24, 7.4], [4.34, 2.34, 9.11], [1.4, 2.34, 9.1], [5.74, 7.59, 9.15], [2.87, 7.58, 9.16], [5.74, 10.38, 9.51], [2.87, 10.42, 9.52], [1.41, 5.17, 9.53], [4.32, 5.17, 9.53], [7.2, 8.76, 11.31], [4.28, 8.76, 11.31], [5.74, 3.52, 11.34], [2.87, 3.54, 11.37], [5.74, 6.33, 11.67], [2.87, 6.34, 11.7], [1.41, 1.1, 11.72], [4.34, 1.1, 11.72], [1.47, 4.69, 13.48], [4.28, 4.68, 13.52], [2.87, 9.95, 13.5], [5.74, 9.96, 13.53], [5.74, 2.25, 13.85], [2.87, 2.26, 13.88], [4.27, 7.51, 13.88], [7.19, 7.52, 13.89], [1.48, 0.61, 15.69], [4.29, 0.62, 15.69], [2.85, 5.86, 15.7], [5.72, 5.88, 15.72], [2.87, 8.67, 16.0], [5.73, 8.68, 16.03], [4.22, 3.45, 16.14], [1.43, 3.44, 16.02], [4.28, 6.99, 17.89], [7.14, 7.05, 17.8], [2.81, 1.78, 17.9], [5.73, 1.8, 17.9], [2.76, 4.64, 18.24], [5.7, 4.63, 18.2], [7.12, 9.91, 18.23], [4.3, 9.78, 18.17], [4.56, 3.02, 31.37], [1.77, 2.53, 31.07], [3.27, 5.56, 30.59], [6.1, 4.98, 30.65], [1.63, 3.71, 28.66], [4.51, 3.23, 28.57], [5.9, 6.25, 28.0], [3.04, 5.81, 27.87], [4.33, 4.44, 26.08], [1.46, 3.98, 25.95], [4.29, 1.76, 25.36], [5.72, 6.55, 25.24], [7.01, 5.17, 23.46], [4.16, 4.75, 23.27], [1.24, 2.49, 22.72], [4.1, 2.04, 22.71], [4.05, 5.72, 20.5], [6.89, 5.57, 20.73], [4.24, 3.05, 20.29], [1.39, 2.91, 19.95], [3.12, 8.27, 31.37], [6.07, 7.77, 31.07], [4.7, 0.31, 30.59], [4.67, 10.23, 30.65], [5.93, 8.96, 28.66], [3.08, 8.48, 28.57], [1.6, 1.0, 28.0], [4.47, 0.56, 27.87], [2.9, 9.69, 26.08], [5.76, 9.23, 25.95], [2.85, 7.01, 25.36], [1.41, 1.3, 25.24], [5.59, 10.42, 23.46], [8.47, 10.01, 23.24], [5.56, 7.76, 22.72], [2.68, 7.27, 22.71], [5.63, 0.47, 20.37], [2.7, 0.29, 20.74], [2.85, 8.29, 20.31], [5.76, 8.17, 19.88]], "relaxed_positions_A": [[4.31, 6.39, 7.04], [7.16, 6.39, 7.04], [2.87, 1.09, 7.03], [5.74, 1.16, 7.05], [2.87, 3.96, 7.32], [5.74, 4.01, 7.34], [7.2, 9.24, 7.4], [4.28, 9.24, 7.4], [4.34, 2.34, 9.11], [1.4, 2.34, 9.1], [5.74, 7.59, 9.15], [2.87, 7.58, 9.16], [5.74, 10.38, 9.51], [2.87, 10.42, 9.52], [1.41, 5.17, 9.53], [4.32, 5.17, 9.53], [7.2, 8.76, 11.31], [4.28, 8.76, 11.31], [5.74, 3.52, 11.34], [2.87, 3.54, 11.37], [5.74, 6.33, 11.67], [2.87, 6.34, 11.7], [1.41, 1.1, 11.72], [4.34, 1.1, 11.72], [1.46, 4.69, 13.5], [4.27, 4.68, 13.53], [2.87, 9.95, 13.51], [5.74, 9.96, 13.55], [5.74, 2.25, 13.86], [2.87, 2.26, 13.89], [4.27, 7.52, 13.89], [7.19, 7.53, 13.9], [1.46, 0.62, 15.71], [4.28, 0.62, 15.7], [2.85, 5.87, 15.72], [5.72, 5.89, 15.75], [2.86, 8.68, 16.01], [5.72, 8.69, 16.06], [4.23, 3.45, 16.15], [1.43, 3.45, 16.03], [4.26, 7.02, 17.89], [7.17, 7.05, 17.82], [2.82, 1.78, 17.92], [5.74, 1.83, 17.94], [2.75, 4.62, 18.22], [5.7, 4.66, 18.23], [7.11, 9.92, 18.23], [4.29, 9.8, 18.19], [4.56, 3.06, 31.43], [1.77, 2.57, 31.13], [3.27, 5.6, 30.65], [6.11, 5.02, 30.71], [1.64, 3.75, 28.72], [4.52, 3.27, 28.63], [5.91, 6.3, 28.06], [3.04, 5.86, 27.93], [4.34, 4.48, 26.14], [1.47, 4.02, 26.01], [4.3, 1.8, 25.42], [5.73, 6.59, 25.3], [7.04, 5.2, 23.5], [4.19, 4.81, 23.29], [1.27, 2.52, 22.78], [4.13, 2.09, 22.77], [4.13, 5.78, 20.49], [7.0, 5.58, 20.77], [4.25, 3.1, 20.33], [1.4, 2.94, 20.0], [3.13, 8.31, 31.43], [6.08, 7.82, 31.13], [4.71, 0.35, 30.65], [4.67, 10.27, 30.71], [5.94, 9.0, 28.72], [3.09, 8.52, 28.63], [1.61, 1.05, 28.06], [4.48, 0.61, 27.93], [2.9, 9.73, 26.14], [5.77, 9.27, 26.01], [2.86, 7.05, 25.42], [1.42, 1.34, 25.3], [5.61, 10.45, 23.49], [8.49, 10.06, 23.29], [5.59, 7.78, 22.76], [2.71, 7.33, 22.77], [5.64, 0.51, 20.39], [2.73, 0.31, 20.75], [2.83, 8.34, 20.35], [5.73, 8.18, 19.92]], "largest_force_eV_per_A": 0.03}, "run_times": ["structure search with the learned potential PET-MAD and D3 (88 atoms): 193 s on 16 vCPUs (Intel Xeon).", "r²SCAN+rVV10 relaxation of a slab in our DFT code, 3 runs (40 to 88 atoms): 82 to 590 s each on 16 vCPUs (AMD EPYC, Intel Xeon).", "r²SCAN+rVV10 single point of a slab in our DFT code, 3 runs (40 to 88 atoms): 49 to 331 s each on 16 vCPUs (AMD EPYC, Intel Xeon)."]}